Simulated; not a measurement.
{"formula": "C16H8O3", "space_group": "P-1", "property": "electric field gradients and quadrupole couplings", "method": {"name": "r²SCAN+rVV10", "program": "dft", "known_error": "In our tests on 74 crystals, 83 quadrupole couplings of various elements lay typically 10% from the measured ones, and within 25% four times in five, though small ones can be far off."}, "notes": ["The gradients are for atoms at rest. Vzz is the tensor's principal value of largest size. A coupling is the size of eQVzz/h, for the isotope's tabulated quadrupole moment Q (Stone, IAEA, INDC(NDS)-0833, 2021). A site's number counts its element's sites in the structure's order.", "Our tests had no ²H. Where water or a CH₃, NH₃ or NH₄ group turns, a measured coupling is an average, and can be far smaller.", "The remaining notes are on the crystal's structure and ground state.", "In a crystal of molecules, the gap in r²SCAN+rVV10 was typically 35 to 45% narrower than by G₀W₀ in our tests."], "caution": "Some of these results are doubtful; see the notes after them.", "values": {"sites": {"C1": {"Vzz_1e21_V_per_m2": -3.84, "asymmetry": 0.6}, "C2": {"Vzz_1e21_V_per_m2": -2.49, "asymmetry": 0.33}, "C3": {"Vzz_1e21_V_per_m2": -1.98, "asymmetry": 0.91}, "C4": {"Vzz_1e21_V_per_m2": -3.8, "asymmetry": 0.66}, "C5": {"Vzz_1e21_V_per_m2": 2.08, "asymmetry": 0.78}, "C6": {"Vzz_1e21_V_per_m2": 3.2, "asymmetry": 0.28}, "C7": {"Vzz_1e21_V_per_m2": 2.81, "asymmetry": 0.25}, "C8": {"Vzz_1e21_V_per_m2": -2.03, "asymmetry": 0.02}, "C9": {"Vzz_1e21_V_per_m2": 3.5, "asymmetry": 0.16}, "C10": {"Vzz_1e21_V_per_m2": 2.32, "asymmetry": 0.74}, "C11": {"Vzz_1e21_V_per_m2": 3.05, "asymmetry": 0.15}, "C12": {"Vzz_1e21_V_per_m2": 3.11, "asymmetry": 0.06}, "C13": {"Vzz_1e21_V_per_m2": 2.47, "asymmetry": 0.6}, "C14": {"Vzz_1e21_V_per_m2": 3.06, "asymmetry": 0.21}, "C15": {"Vzz_1e21_V_per_m2": 3.23, "asymmetry": 0.24}, "C16": {"Vzz_1e21_V_per_m2": 3.45, "asymmetry": 0.0}, "H1": {"Vzz_1e21_V_per_m2": 2.79, "asymmetry": 0.07, "isotope": "2H", "quadrupole_coupling_size_MHz": 0.193, "highest_NQR_line_MHz": 0.148}, "H2": {"Vzz_1e21_V_per_m2": 2.86, "asymmetry": 0.07, "isotope": "2H", "quadrupole_coupling_size_MHz": 0.198, "highest_NQR_line_MHz": 0.152}, "H3": {"Vzz_1e21_V_per_m2": 2.79, "asymmetry": 0.05, "isotope": "2H", "quadrupole_coupling_size_MHz": 0.193, "highest_NQR_line_MHz": 0.147}, "H4": {"Vzz_1e21_V_per_m2": 2.85, "asymmetry": 0.05, "isotope": "2H", "quadrupole_coupling_size_MHz": 0.197, "highest_NQR_line_MHz": 0.15}, "H5": {"Vzz_1e21_V_per_m2": 2.9, "asymmetry": 0.05, "isotope": "2H", "quadrupole_coupling_size_MHz": 0.2, "highest_NQR_line_MHz": 0.153}, "H6": {"Vzz_1e21_V_per_m2": 2.77, "asymmetry": 0.05, "isotope": "2H", "quadrupole_coupling_size_MHz": 0.191, "highest_NQR_line_MHz": 0.146}, "H7": {"Vzz_1e21_V_per_m2": 2.89, "asymmetry": 0.04, "isotope": "2H", "quadrupole_coupling_size_MHz": 0.2, "highest_NQR_line_MHz": 0.152}, "H8": {"Vzz_1e21_V_per_m2": 2.87, "asymmetry": 0.06, "isotope": "2H", "quadrupole_coupling_size_MHz": 0.199, "highest_NQR_line_MHz": 0.152}, "O1": {"Vzz_1e21_V_per_m2": 12.9, "asymmetry": 0.39, "Vzz_axis": "at 35° to its shortest bond (to C)", "isotope": "17O", "quadrupole_coupling_size_MHz": 8.0, "highest_NQR_line_MHz": 2.33}, "O2": {"Vzz_1e21_V_per_m2": -15.0, "asymmetry": 0.15, "Vzz_axis": "at 88° to its shortest bond (to C)", "isotope": "17O", "quadrupole_coupling_size_MHz": 9.3, "highest_NQR_line_MHz": 2.78}, "O3": {"Vzz_1e21_V_per_m2": -15.3, "asymmetry": 0.2, "Vzz_axis": "at 88° to its shortest bond (to C)", "isotope": "17O", "quadrupole_coupling_size_MHz": 9.45, "highest_NQR_line_MHz": 2.81}}}, "structure": {"cell": {"a": 6.926, "b": 7.253, "c": 11.313, "alpha": 87.85, "beta": 78.6, "gamma": 82.28}, "sites": [["C", "2i", 0.0176, 0.1385, 0.2141], ["C", "2i", 0.091, 0.5937, 0.2128], ["C", "2i", 0.1017, 0.3062, 0.7614], ["C", "2i", 0.1622, 0.7344, 0.6099], ["C", "2i", 0.1762, 0.779, 0.8089], ["C", "2i", 0.183, 0.2602, 0.6404], ["C", "2i", 0.2155, 0.2564, 0.8503], ["C", "2i", 0.254, 0.5035, 0.2037], ["C", "2i", 0.2539, 0.7708, 0.9131], ["C", "2i", 0.2863, 0.701, 0.702], ["C", "2i", 0.3755, 0.1718, 0.6095], ["C", "2i", 0.4065, 0.1636, 0.8179], ["C", "2i", 0.4441, 0.4039, 0.2008], ["C", "2i", 0.4447, 0.6791, 0.9065], ["C", "2i", 0.4757, 0.6087, 0.6934], ["C", "2i", 0.4883, 0.123, 0.6978], ["H", "2i", 0.0932, 0.2968, 0.5727], ["H", "2i", 0.1534, 0.2908, 0.9438], ["H", "2i", 0.1721, 0.8358, 0.9959], ["H", "2i", 0.3606, 0.9455, 0.3262], ["H", "2i", 0.4379, 0.1425, 0.5156], ["H", "2i", 0.4402, 0.4561, 0.389], ["H", "2i", 0.4944, 0.1211, 0.8858], ["H", "2i", 0.4882, 0.3312, 0.0145], ["O", "2i", 0.0182, 0.1661, 0.3361], ["O", "2i", 0.1608, 0.0604, 0.1492], ["O", "2i", 0.1941, 0.6906, 0.5062]], "relaxed_in": "r²SCAN+rVV10", "starting_structure": "a measured one from the Crystallography Open Database"}, "ground_state": {"method": "r²SCAN+rVV10", "program": "dft", "energy_above_hull_meV_per_atom": 292, "magnetic_order": "none"}, "notes_on_the_results": {"notes": ["By Löwdin's projections, O1's p orbital along the axis of Vzz holds 1.29 electrons, and the two across it 1.68 each on average; O2's p orbital along the axis of Vzz holds 1.80 electrons, and the two across it 1.46 each on average; O3's p orbital along the axis of Vzz holds 1.80 electrons, and the two across it 1.45 each on average. These counts move charge from anions to cations, so they compare only between sites with like neighbours, and to about 0.03 electron. In our tests such counts followed large changes of a gradient, but not always those of about 10%.", "Where the asymmetry is near 1, Vzz's sign and axis say little.", "The remaining notes are on the crystal's structure and ground state.", "Its volume ends 7% smaller than in the measured structure from which it began. The calculation leaves out thermal and zero-point expansion."]}, "run_times": {"this_property": ["r²SCAN+rVV10 single point with electric field gradients (54 atoms, 80 k-points): 25 s on 16 vCPUs (AMD EPYC).", "r²SCAN+rVV10 single point (54 atoms, 80 k-points): 38 s on 16 vCPUs (AMD EPYC).", "Together these used 17 vCPU-minutes."]}}